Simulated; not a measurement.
{"formula": "Co(HCO2)(OH)", "space_group": "R-3", "property": "a calculation that gave no result", "of": {"calculation": "magnetocrystalline anisotropy", "settings": {"functional": "r2SCAN", "self-consistent": false}}, "method": {"name": "magnetocrystalline anisotropy, for the crystal as relaxed in r²SCAN+U+rVV10 (U = 2.3 eV on Co)", "program": "dft"}, "notes": ["The remaining notes are on the crystal's structure and ground state.", "In our tests on oxides, the gap in r²SCAN with a U missed measured ones by 0.5 eV on average, and was about as often too wide as too narrow.", "r²SCAN+U+rVV10 can choose the wrong magnetic order, or give one to a crystal that really has none."], "caution": "The crystal's structure or ground state is in some doubt; see the notes after the results.", "structure": {"cell": {"a": 11.57, "c": 11.535}, "sites": [["Co", "18f", 0.0579, 0.2121, 0.4127], ["H", "18f", 0.0763, 0.8775, 0.8359], ["H", "18f", 0.0643, 0.2518, 0.6401], ["C", "18f", 0.0045, 0.2276, 0.1589], ["O", "18f", 0.0007, 0.298, 0.0787], ["O", "18f", 0.0484, 0.1761, 0.5924], ["O", "18f", 0.0673, 0.4946, 0.903]], "relaxed_in": "r²SCAN+U+rVV10 (U = 2.3 eV on Co)", "starting_structure": "a measured one from the Crystallography Open Database"}, "ground_state": {"method": "r²SCAN+U+rVV10", "program": "dft", "energy_above_hull_meV_per_atom": 87, "magnetic_order": "ferrimagnetic", "kind_of_order_is_decided_in_this_method": false}, "notes_on_the_results": {"notes": ["The anisotropy is not settled, since the spins' response to spin–orbit coupling comes out unstable. An unstable response may be the method's fault, or the calculated collinear order may be no minimum.", "The remaining notes are on the crystal's structure and ground state.", "The lowest calculated mixture of competing phases rests on the fitted energy of Co, with which that metal's compounds are usually off by 0.1 eV for each of its atoms, and seldom by over 0.3. Alloys and other metal-rich compounds of Co are left out in r²SCAN+U+rVV10, and one of them might lower the mixture.", "The magnetic order is undecided, since the lowest states are too close to rank with confidence."]}, "run_times": {"this_calculation": ["r²SCAN single point with force-theorem magnetic anisotropy, stopped by an error, 3 runs (42 atoms, 3×3×3 k-mesh, spin-polarised): 1.9 to 3.8 min each on 16 vCPUs (AMD EPYC), summing to 7.8 min."]}}